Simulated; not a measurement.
{"formula": "Cu2SnP2", "space_group": "P-3m1", "property": "band gap", "method": {"name": "HSE06, without phonons or spin–orbit coupling, but for the values that name the coupling", "program": "dft", "known_error": "In our tests HSE06 closed several narrow gaps, of up to 0.3 eV, and an optical one of 0.75 eV. A zero can also be false where the real crystal has a lower symmetry."}, "notes": ["The remaining notes are on the crystal's structure and ground state.", "r²SCAN puts grey tin, the reference for Sn, about 0.1 eV per atom too far below white tin, the metal (against the real difference in Mehl et al., arXiv:2010.07168). So a metal's formation energy can be about 0.1 eV too high for each Sn atom, as our fit to measured intermetallics also finds, with a wide scatter. That changes its energy above the hull only where elemental Sn is a competing phase."], "structure": {"cell": {"a": 3.821, "c": 6.633}, "sites": [["Cu", "2d", "1/3", "2/3", 0.3979], ["Sn", "1a", 0, 0, 0], ["P", "2d", "1/3", "2/3", 0.7446]], "relaxed_in": "r²SCAN", "starting_structure": "a calculated one from the Alexandria database"}, "values": {"band_gap_eV": 0.0, "band_gap_with_spin_orbit_eV": 0.0}, "ground_state": {"method": "r²SCAN", "program": "dft", "energy_above_hull_meV_per_atom": 115, "band_gap_eV": 0.0, "band_gap_with_spin_orbit_eV": 0.0, "magnetic_order": "none"}, "notes_on_the_results": {"notes": ["When HSE06 is made self-consistent with spin–orbit coupling, there is still no gap."]}, "run_times": {"this_property": ["HSE06 single point with band energies (5 atoms, 196 k-points, bands at 7 k-points): 41 s on 16 vCPUs (Intel Xeon).", "r²SCAN+SOC single point with band energies (5 atoms, 375 k-points, with a search for the band edges over many further k-points): 11 s on 16 vCPUs (Intel Xeon).", "HSE06+SOC single point with band energies (5 atoms, 196 k-points, bands at 3 k-points): 4.6 min on 16 vCPUs (Intel Xeon).", "Together these used 88 vCPU-minutes."]}}